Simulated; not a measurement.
{"material": "amorphous SiO₂/largely crystalline HfO₂ with an oxide layer of 75% Te and 25% Sr", "family": "dipole layers between amorphous silica and largely crystalline hafnia", "design": {"dopant": "Sr", "codopant": "Te", "share": 75}, "added_cations_1e14_per_cm2": {"Sr": 1.81, "Te": 5.44}, "method": "Learned potentials made this structure. NEP89 quenched the two films, and PET-MAD relaxed them, and then, with every mass set to 25 u, melted the middle of the stack at 5000 K, held it at 3200 K for 4.5 ps, cooled it to 1400 K in 9 ps and then to 100 K, and relaxed it. r²SCAN at 500 eV (PAW, Γ point, dipole correction) then relaxed it for up to 12 steps, towards 0.12 eV/Å. Atoms tagged 0 stayed where the potentials put them, and those tagged 2 moved as one body. The undoped stacks' and crystalline oxides' values were calculated beforehand in the DFT code, with the same PAW files. A threshold shift is the vacuum step of a blank, which is the same stack with a layer of HfO₂, less this stack's.", "check_against_measurements": "This method missed its check: for six elements, differences between mean shifts were 0.32 V off, where 0.25 was allowed and predicting no change gives 0.44. That supports a large change's direction, and not its size. The other quantities are unchecked. Measured with Sr alone, in other stacks: the most negative of five caps of unknown dose (Kirsch et al., Applied Physics Letters, 2008), whose shifts were 0.25 to 0.6 V in size (Sivasubramani et al., VLSI Symposium 2007). No measured shift was compared for Te.", "limits": "There is no silicon channel, gate metal or fixed charge, and the layer was put at the interface by hand. The potentials have no explicit long-range electrostatics. PET-MAD's energies favour large dipoles more than r²SCAN's do, so it probably exaggerates differences between layers. The slab's free faces can set its gap. The melt's height is fixed by an assumed volume for each oxide, which the added thickness mostly repeats.", "note": "This is one small glass. Its step scatters from glass to glass by 0.6 to 1.2 V, depending on the layer, so only the mean of many is a prediction. A state's shares are as the DFT code divides it among the atoms, and another division would give other shares.", "zero_of_the_shifts": "The blank only adds HfO₂ to HfO₂, which should shift nothing, yet its vacuum step lies 0.26 ± 0.05 V from that of the stack with no layer, for an unknown cause. So the zero of these shifts is unsure by about that much, and those from the blank were mostly more negative than the measured ones.", "threshold_shift_of_all_cells_V": {"mean": -0.873, "standard_error": 0.079, "cells": 127, "mean_from_the_stack_with_no_layer": -0.61}, "r2SCAN": {"vacuum_step_hafnia_less_silica_eV": -1.197, "slab_gap_eV": 2.794, "highest_filled_state_shares": {"Si": 0.05, "O": 0.95, "Hf": 0.0, "Te": 0.0, "Sr": 0.0}, "lowest_empty_state_shares": {"Si": 0.0, "O": 0.42, "Hf": 0.05, "Te": 0.52, "Sr": 0.0}, "threshold_shift_V": 0.576, "largest_force_left_eV_per_angstrom": 0.072, "dopants": {"Sr": {"effective_coordination_number": 5.79, "oxygen_bond_angstrom": 2.549, "share_of_its_oxygens_on_Si": 0.08, "share_of_its_oxygens_on_Hf": 0.75}, "Te": {"effective_coordination_number": 3.17, "oxygen_bond_angstrom": 1.909, "share_of_its_oxygens_on_Si": 0.28, "share_of_its_oxygens_on_Hf": 0.5}}, "Si_O_Si_bridges": 46, "oxygens_on_one_Si": 5, "O_O_bonds": 0}, "structure_from_the_learned_potentials": {"cell_angstrom": [10.5, 10.5, 30.0], "elements": "Si O O Si Si O O O O Si O O O Si O Si O Si O O O O Si O Si Si Si Si O O Si O O O Si Si Si Si O O O O Si O O O Si O O O O O O O O Si O O O O O O O O O Si O Si O Si O Si O O O Hf O O Hf O Hf Hf Hf O O Hf Hf O Hf O O O Hf O Hf O O O O O Hf Hf O O Hf O Hf O O O O O O Hf Hf O O Hf O O O O O Hf O Hf O O O Hf O Hf O O O Hf Hf O O Hf O O O O O Te O O O Sr Te Te O O O Te O Sr O Te O Te O O O O", "tags": "0111101011101010110111000111001100110100100001010011111111011110001000012122112121212112222112111121222122111121111221221211222222122112121121211111111111111111111111", "positions_angstrom": [[6.169, 8.598, 8.536], [0.438, 0.202, 11.71], [9.942, 3.139, 9.8], [9.724, 10.102, 10.856], [7.628, 4.226, 12.799], [3.147, 6.063, 6.776], [3.18, 5.364, 11.079], [7.966, 6.501, 6.033], [5.506, 8.222, 9.974], [8.181, 8.066, 12.155], [0.046, 2.755, 15.14], [3.481, 0.656, 8.196], [6.148, 3.898, 12.362], [1.668, 5.991, 7.466], [6.609, 8.02, 12.487], [1.436, 3.488, 6.167], [2.134, 9.416, 13.237], [1.809, 0.35, 12.526], [7.749, 8.847, 8.727], [3.86, 1.887, 15.769], [5.06, 1.297, 10.197], [1.703, 7.516, 11.415], [9.06, 3.06, 6.513], [9.16, 4.525, 7.157], [2.323, 1.757, 8.384], [10.146, 4.038, 11.117], [4.639, 4.724, 11.906], [1.9, 6.148, 10.52], [2.502, 4.258, 5.154], [5.231, 5.897, 5.376], [8.89, 7.912, 9.395], [8.443, 9.709, 14.795], [0.892, 1.212, 8.905], [1.892, 6.64, 8.946], [5.431, 7.533, 11.443], [0.995, 2.962, 13.83], [6.396, 6.218, 6.52], [2.578, 7.934, 12.698], [6.425, 4.864, 7.457], [9.197, 1.808, 7.546], [8.674, 4.473, 11.606], [5.918, 7.503, 7.376], [6.14, 3.351, 6.88], [2.119, 2.193, 6.831], [5.834, 2.175, 7.95], [2.891, 2.714, 9.567], [3.899, 4.96, 5.804], [4.12, 8.02, 12.26], [10.445, 3.09, 5.572], [4.702, 3.563, 6.131], [7.246, 0.752, 19.138], [2.963, 0.792, 11.511], [0.528, 5.31, 10.734], [0.356, 3.282, 12.388], [5.54, 5.949, 11.232], [3.736, 2.029, 10.801], [3.982, 3.184, 11.851], [9.015, 0.741, 9.966], [7.493, 2.953, 5.998], [2.33, 6.864, 13.928], [8.372, 7.23, 10.776], [10.12, 8.89, 9.834], [1.717, 1.497, 13.682], [9.209, 6.753, 8.364], [0.376, 6.528, 6.546], [5.028, 0.92, 8.614], [8.597, 9.6, 11.887], [9.854, 1.72, 9.029], [5.696, 10.062, 8.114], [9.309, 6.097, 6.916], [1.32, 4.409, 7.527], [3.007, 5.445, 14.366], [7.26, 10.173, 23.028], [5.561, 1.084, 20.992], [2.006, 2.438, 24.794], [5.51, 3.809, 23.318], [7.232, 8.709, 19.22], [3.746, 0.591, 19.293], [3.762, 6.393, 24.421], [3.631, 5.916, 19.21], [2.01, 3.808, 23.321], [9.004, 10.036, 19.462], [9.009, 9.059, 23.321], [9.034, 1.018, 20.847], [5.513, 5.247, 24.845], [7.319, 2.259, 20.666], [0.207, 7.31, 20.655], [7.258, 7.647, 22.837], [0.262, 6.394, 24.421], [0.257, 7.646, 22.837], [9.01, 7.689, 24.794], [8.582, 4.376, 16.254], [1.886, 10.06, 19.578], [5.512, 10.498, 24.844], [5.318, 4.644, 19.378], [3.505, 8.526, 19.073], [1.923, 1.033, 20.97], [9.057, 3.496, 21.11], [2.007, 7.688, 24.796], [8.276, 2.936, 13.646], [2.009, 9.058, 23.322], [7.262, 6.394, 24.42], [3.755, 7.646, 22.838], [5.413, 7.7, 15.682], [0.26, 1.145, 24.419], [0.26, 10.172, 23.031], [0.217, 2.223, 20.648], [8.872, 6.363, 20.497], [0.274, 0.766, 18.996], [2.093, 8.775, 21.156], [0.256, 2.396, 22.835], [3.653, 3.369, 19.108], [5.67, 6.259, 20.61], [1.997, 4.825, 19.66], [7.294, 7.48, 20.782], [9.01, 10.497, 24.844], [3.753, 2.396, 22.835], [6.903, 9.085, 16.081], [0.262, 4.923, 23.031], [2.011, 10.496, 24.845], [5.258, 9.549, 17.47], [5.507, 2.439, 24.79], [2.011, 3.531, 21.227], [3.729, 7.298, 20.752], [2.013, 5.246, 24.846], [3.76, 1.145, 24.419], [9.007, 2.439, 24.79], [3.76, 4.922, 23.031], [5.508, 7.689, 24.792], [9.01, 3.81, 23.319], [7.017, 3.562, 19.158], [7.261, 1.146, 24.417], [3.759, 10.172, 23.031], [8.979, 8.839, 21.189], [0.221, 8.786, 19.29], [5.509, 9.06, 23.32], [3.749, 2.088, 20.755], [7.256, 2.398, 22.834], [5.376, 3.58, 21.172], [5.605, 10.141, 19.563], [9.011, 5.248, 24.844], [0.658, 3.376, 18.976], [7.261, 4.925, 23.029], [5.39, 8.802, 21.131], [5.998, 0.059, 15.122], [9.991, 9.685, 15.86], [2.002, 6.246, 21.159], [2.265, 10.01, 17.329], [6.411, 2.863, 15.586], [2.056, 2.083, 17.246], [5.23, 1.721, 14.579], [5.697, 5.796, 15.808], [4.307, 5.203, 13.462], [9.23, 7.559, 13.293], [10.475, 7.895, 15.766], [3.574, 8.651, 17.154], [0.588, 6.088, 19.066], [9.081, 4.776, 18.687], [5.924, 5.69, 17.656], [9.198, 6.362, 14.78], [8.684, 9.682, 17.297], [8.476, 2.675, 15.528], [1.975, 4.195, 14.289], [7.682, 5.505, 13.816], [3.681, 5.562, 15.872], [7.849, 7.158, 15.856]]}, "structure_after_r2SCAN": {"cell_angstrom": [10.5, 10.5, 30.0], "elements": "Si O O Si Si O O O O Si O O O Si O Si O Si O O O O Si O Si Si Si Si O O Si O O O Si Si Si Si O O O O Si O O O Si O O O O O O O O Si O O O O O O O O O Si O Si O Si O Si O O O Hf O O Hf O Hf Hf Hf O O Hf Hf O Hf O O O Hf O Hf O O O O O Hf Hf O O Hf O Hf O O O O O O Hf Hf O O Hf O O O O O Hf O Hf O O O Hf O Hf O O O Hf Hf O O Hf O O O O O Te O O O Sr Te Te O O O Te O Sr O Te O Te O O O O", "tags": "0111101011101010110111000111001100110100100001010011111111011110001000012122112121212112222112111121222122111121111221221211222222122112121121211111111111111111111111", "positions_angstrom": [[6.169, 8.598, 8.536], [0.351, 0.211, 11.731], [9.891, 3.16, 9.755], [9.656, 10.098, 10.861], [7.475, 4.242, 12.737], [3.147, 6.063, 6.776], [3.021, 5.366, 11.134], [7.966, 6.501, 6.033], [5.467, 8.23, 9.951], [8.075, 8.069, 12.154], [-0.157, 2.749, 15.067], [3.481, 0.656, 8.196], [5.998, 3.928, 12.292], [1.668, 5.991, 7.466], [6.5, 8.019, 12.454], [1.436, 3.488, 6.167], [2.07, 9.459, 13.237], [1.733, 0.379, 12.512], [7.749, 8.847, 8.727], [3.582, 2.031, 15.898], [5.024, 1.31, 10.2], [1.584, 7.549, 11.402], [9.06, 3.06, 6.513], [9.16, 4.525, 7.157], [2.323, 1.757, 8.384], [10.014, 4.07, 11.07], [4.489, 4.738, 11.908], [1.785, 6.173, 10.523], [2.502, 4.258, 5.154], [5.231, 5.897, 5.376], [8.872, 7.9, 9.405], [7.888, 9.639, 14.76], [0.892, 1.212, 8.905], [1.892, 6.64, 8.946], [5.322, 7.551, 11.415], [0.811, 2.972, 13.773], [6.396, 6.218, 6.52], [2.474, 7.976, 12.672], [6.425, 4.864, 7.457], [9.197, 1.808, 7.546], [8.531, 4.484, 11.546], [5.918, 7.503, 7.376], [6.14, 3.351, 6.88], [2.119, 2.193, 6.831], [5.834, 2.175, 7.95], [2.886, 2.734, 9.541], [3.899, 4.96, 5.804], [4.008, 8.06, 12.211], [10.445, 3.09, 5.572], [4.702, 3.563, 6.131], [6.462, 0.814, 19.057], [2.882, 0.797, 11.479], [0.394, 5.356, 10.708], [0.188, 3.27, 12.326], [5.366, 5.968, 11.208], [3.687, 2.029, 10.794], [3.842, 3.188, 11.853], [8.993, 0.75, 9.958], [7.493, 2.953, 5.998], [2.204, 6.911, 13.898], [8.324, 7.233, 10.782], [10.085, 8.888, 9.856], [1.618, 1.547, 13.645], [9.209, 6.753, 8.364], [0.376, 6.528, 6.546], [5.028, 0.92, 8.614], [8.521, 9.598, 11.885], [9.854, 1.72, 9.029], [5.696, 10.062, 8.114], [9.309, 6.097, 6.916], [1.32, 4.409, 7.527], [2.8, 5.454, 14.318], [6.44, 10.253, 22.928], [4.746, 1.162, 20.882], [1.186, 2.518, 24.693], [4.69, 3.889, 23.218], [6.427, 8.778, 19.077], [2.941, 0.696, 19.166], [2.942, 6.472, 24.321], [2.844, 6.002, 19.095], [1.19, 3.888, 23.22], [8.217, 10.116, 19.392], [8.189, 9.139, 23.221], [8.244, 1.091, 20.776], [4.692, 5.327, 24.744], [6.525, 2.308, 20.581], [-0.612, 7.371, 20.556], [6.438, 7.727, 22.736], [-0.558, 6.474, 24.321], [-0.563, 7.726, 22.736], [8.189, 7.769, 24.694], [8.29, 4.315, 16.185], [1.088, 10.138, 19.475], [4.691, 10.577, 24.743], [4.534, 4.728, 19.318], [2.752, 8.613, 18.941], [1.129, 1.105, 20.866], [8.258, 3.572, 20.994], [1.187, 7.767, 24.696], [8.079, 2.93, 13.571], [1.189, 9.138, 23.222], [6.441, 6.474, 24.32], [2.934, 7.726, 22.737], [4.965, 7.664, 15.645], [-0.56, 1.225, 24.318], [-0.56, 10.252, 22.93], [-0.575, 2.302, 20.541], [8.044, 6.442, 20.405], [-0.533, 0.817, 18.916], [1.311, 8.862, 21.043], [-0.564, 2.476, 22.734], [2.876, 3.456, 19.006], [4.85, 6.344, 20.554], [1.194, 4.908, 19.551], [6.477, 7.566, 20.671], [8.19, 10.577, 24.744], [2.933, 2.476, 22.735], [6.342, 9.105, 16.052], [-0.559, 5.003, 22.931], [1.19, 10.576, 24.745], [4.516, 9.641, 17.334], [4.687, 2.519, 24.689], [1.204, 3.616, 21.124], [2.923, 7.378, 20.652], [1.192, 5.326, 24.746], [2.94, 1.225, 24.319], [8.187, 2.519, 24.69], [2.94, 5.002, 22.93], [4.687, 7.768, 24.692], [8.19, 3.89, 23.218], [6.19, 3.586, 19.087], [6.44, 1.225, 24.317], [2.939, 10.252, 22.931], [8.152, 8.911, 21.09], [-0.565, 8.846, 19.206], [4.689, 9.14, 23.22], [2.943, 2.173, 20.658], [6.435, 2.478, 22.734], [4.544, 3.672, 21.084], [4.806, 10.226, 19.447], [8.191, 5.327, 24.744], [-0.098, 3.424, 18.873], [6.441, 5.004, 22.928], [4.585, 8.896, 21.016], [5.437, 0.028, 15.038], [9.401, 9.784, 15.867], [1.198, 6.326, 21.049], [1.538, 10.077, 17.183], [6.191, 2.732, 15.534], [1.591, 2.172, 17.157], [4.83, 1.769, 14.605], [5.348, 5.812, 15.866], [4.145, 5.185, 13.48], [9.048, 7.548, 13.351], [10.005, 8.038, 15.861], [2.86, 8.745, 17.038], [-0.245, 6.145, 18.981], [8.255, 4.818, 18.617], [5.445, 5.809, 17.726], [8.862, 6.41, 14.872], [8.04, 9.763, 17.249], [8.236, 2.638, 15.43], [1.737, 4.246, 14.21], [7.5, 5.5, 13.781], [3.379, 5.508, 15.861], [7.427, 7.139, 15.884]]}, "run_times": ["melt and quench of 2 cells with the learned potential PET-MAD, 64 runs (166 atoms): 2,461 to 4,590 s each on 4 vCPUs (AMD EPYC, Intel Xeon).", "r²SCAN relaxation, 128 runs (166 atoms): 135 to 1,340 s each on 16 vCPUs (AMD EPYC, Intel Xeon).", "HSE06 single point, 3 runs (166 atoms): 553 to 999 s each on 16 vCPUs (AMD EPYC, Intel Xeon)."]}